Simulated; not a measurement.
{"formula": "Ba6RhPt2Ag", "space_group": "R3", "property": "electric field gradients and quadrupole couplings", "method": {"name": "r²SCAN", "program": "dft", "known_error": "These runs use's own PAW data, which differ from the ground state's."}, "notes": ["The gradients are for atoms at rest. Vzz is the tensor's principal value of largest size. A coupling is the size of eQVzz/h, for the isotope's tabulated quadrupole moment Q (Stone, IAEA, INDC(NDS)-0833, 2021). A site's number counts its element's sites in the structure's order.", "Spin–orbit coupling is left out, which can move the gradients at and beside Pt. In our tests it moved some heavy elements' by next to nothing, and Bi's in Bi₂Se₃ by over half."], "caution": "Some of these results are doubtful; see the notes after them.", "values": {"sites": {"Ba1": {"Vzz_1e21_V_per_m2": 6.63, "asymmetry": 0.74, "isotope": "137Ba", "quadrupole_coupling_size_MHz": 37.8, "highest_NQR_line_MHz": 20.6}, "Ba2": {"Vzz_1e21_V_per_m2": -6.72, "asymmetry": 0.67, "isotope": "137Ba", "quadrupole_coupling_size_MHz": 38.4, "highest_NQR_line_MHz": 20.6}, "Rh": {"Vzz_1e21_V_per_m2": -1.65, "asymmetry": 0.0}, "Pt1": {"Vzz_1e21_V_per_m2": -2.48, "asymmetry": 0.0, "Vzz_axis": "along c"}, "Pt2": {"Vzz_1e21_V_per_m2": -7.99, "asymmetry": 0.0, "Vzz_axis": "along c"}, "Ag": {"Vzz_1e21_V_per_m2": -3.26, "asymmetry": 0.0}}}, "structure": {"cell": {"a": 7.887, "c": 22.274}, "sites": [["Ba", "9b", -0.0005, 0.3313, 0], ["Ba", "9b", 0.0452, 0.6944, 0.826], ["Rh", "3a", 0, 0, 0.0736], ["Pt", "3a", 0, 0, 0.2541], ["Pt", "3a", 0, 0, 0.7455], ["Ag", "3a", 0, 0, 0.5695]], "relaxed_in": "r²SCAN", "starting_structure": "a calculated one from the Alexandria database"}, "ground_state": {"method": "r²SCAN", "program": "dft", "energy_above_hull_meV_per_atom": 64, "magnetic_order": "none"}, "notes_on_the_results": {"notes": ["By Löwdin's projections in the DFT code, Pt1's d orbitals hold 9.24 electrons, and dxy + dx²−y² − (dxz + dyz)/2 − dz² is +0.02, with z along the axis of Vzz; Pt2's d orbitals hold 9.23 electrons, and dxy + dx²−y² − (dxz + dyz)/2 − dz² is 0.00, with z along the axis of Vzz. These counts move charge from anions to cations, so they compare only between sites with like neighbours, and to about 0.03 electron. A positive imbalance makes Vzz more positive, but uneven p orbitals, which aren't counted, often outweigh it.", "The gradient at Pt1 and Pt2 is what is left of large parts that cancel.", "At Ba1, Ba2, Rh and Ag, a coarser mesh of k-points may change the gradient by up to a quarter, or by 0.04 × 10²¹ V/m² where it is small.", "We haven't compared a gradient at Pt1 and Pt2 with measurement, so the known error doesn't cover it."]}, "run_times": {"this_property": ["r²SCAN single point with electric field gradients (10 atoms, 11×11×11 k-mesh): 2.9 min on 16 vCPUs (Intel Xeon).", "r²SCAN single point with electric field gradients on a coarser k-mesh as a check (10 atoms, 448 k-points): 1.8 min on 4 vCPUs (Intel Xeon).", "r²SCAN single point (10 atoms, 245 k-points): 23 s on 16 vCPUs (AMD EPYC).", "Together these used 60 vCPU-minutes."]}}